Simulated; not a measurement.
{"formula": "Sc4TiPd5", "space_group": "P4/mmm", "property": "Bader charges", "method": {"name": "r²SCAN, with Bader's analysis of the density", "program": "our DFT code", "known_error": "In our tests on over 100 crystals, our DFT code's and VASP's mean charges of an element differed by 0.01 e in the median, and by about 0.3 e at most, in perchlorates, where our DFT code's match a calculation with all the electrons."}, "notes": ["Sites are numbered by element in the order of the structure's list, and are given only where an element's atoms differ by 0.05 e or more.", "A Bader charge is not an oxidation state: in a salt it's usually smaller, and in an alloy it also counts how the atoms share the space.", "Our own script averages the atoms' charges, and gives any maximum of the density on a bond between two like atoms of a non-metal or metalloid to those atoms.", "Electrons between the atoms, as in an electride, count as an atom's unless the density has a maximum there.", "The remaining notes are on the crystal's structure and ground state.", "r²SCAN can give a metal moments that are too large, or that the real one lacks, and can choose the wrong order."], "caution": "The crystal's structure or ground state is in some doubt; see the notes after the results.", "values": {"mean_charges_e": {"Sc": 1.59, "Ti": 1.4, "Pd": -1.55}, "charges_of_unlike_sites_e": {"Pd1": -1.59, "Pd2": -1.49, "Pd3": -1.6}, "mean_basin_volumes_Å3": {"Sc": 10.9, "Ti": 10.8, "Pd": 24.1}}, "structure": {"cell": {"a": 3.276, "c": 16.264}, "sites": [["Sc", "2g", 0, 0, 0.1941], ["Sc", "2g", 0, 0, 0.3978], ["Ti", "1a", 0, 0, 0], ["Pd", "1d", 0.5, 0.5, 0.5], ["Pd", "2h", 0.5, 0.5, 0.0896], ["Pd", "2h", 0.5, 0.5, 0.2954]], "relaxed_in": "r²SCAN", "starting_structure": "a calculated one from the Alexandria database"}, "ground_state": {"method": "r²SCAN", "program": "our DFT code", "energy_above_hull_meV_per_atom": 31, "magnetic_order": "ferromagnetic", "kind_of_order_is_decided_in_this_method": false}, "notes_on_the_results": {"notes": ["The remaining notes are on the crystal's structure and ground state.", "The magnetic order is undecided, since the lowest states are too close to rank with confidence."]}, "run_times": {"this_property": ["Our DFT code, r²SCAN single point with Bader charges (10 atoms, 512 k-points, spin-polarised): 21 s on 16 vCPUs (AMD EPYC)."]}}